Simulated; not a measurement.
{"material": "amorphous SiO₂/largely crystalline HfO₂ with an oxide layer of 75% Zr and 25% Pb", "family": "dipole layers between amorphous silica and largely crystalline hafnia", "design": {"dopant": "Zr", "codopant": "Pb", "share": 25}, "added_cations_1e14_per_cm2": {"Pb": 1.81, "Zr": 5.44}, "method": "Learned potentials made this structure. NEP89 quenched the two films, and PET-MAD relaxed them, and then, with every mass set to 25 u, melted the middle of the stack at 5000 K, held it at 3200 K for 4.5 ps, cooled it to 1400 K in 9 ps and then to 100 K, and relaxed it. r²SCAN at 500 eV (PAW, Γ point, dipole correction) then relaxed it for up to 12 steps, towards 0.12 eV/Å. Atoms tagged 0 stayed where the potentials put them, and those tagged 2 moved as one body. The undoped stacks' and crystalline oxides' values were calculated beforehand in the DFT code, with the same PAW files. A threshold shift is the vacuum step of a blank, which is the same stack with a layer of HfO₂, less this stack's.", "check_against_measurements": "This method missed its check: for six elements, differences between mean shifts were 0.32 V off, where 0.25 was allowed and predicting no change gives 0.44. That supports a large change's direction, and not its size. The other quantities are unchecked. No measured shift was compared for Pb. No measured shift was compared for Zr.", "limits": "There is no silicon channel, gate metal or fixed charge, and the layer was put at the interface by hand. The potentials have no explicit long-range electrostatics. PET-MAD's energies favour large dipoles more than r²SCAN's do, so it probably exaggerates differences between layers. The slab's free faces can set its gap. The melt's height is fixed by an assumed volume for each oxide, which the added thickness mostly repeats.", "note": "This is one small glass. Its step scatters from glass to glass by 0.6 to 1.2 V, depending on the layer, so only the mean of many is a prediction. A state's shares are as the DFT code divides it among the atoms, and another division would give other shares.", "zero_of_the_shifts": "The blank only adds HfO₂ to HfO₂, which should shift nothing, yet its vacuum step lies 0.26 ± 0.05 V from that of the stack with no layer, for an unknown cause. So the zero of these shifts is unsure by about that much, and those from the blank were mostly more negative than the measured ones. This layer's mean shift is negative from the blank and positive from the stack with no layer, so the calculation doesn't show which way it moves a threshold.", "threshold_shift_of_all_cells_V": {"mean": -0.246, "standard_error": 0.059, "cells": 128, "mean_from_the_stack_with_no_layer": 0.019}, "r2SCAN": {"vacuum_step_hafnia_less_silica_eV": -1.915, "slab_gap_eV": 3.979, "highest_filled_state_shares": {"Si": 0.03, "O": 0.95, "Hf": 0.01, "Zr": 0.0, "Pb": 0.01}, "lowest_empty_state_shares": {"Si": 0.0, "O": 0.38, "Hf": 0.44, "Zr": 0.17, "Pb": 0.0}, "threshold_shift_V": -0.017, "largest_force_left_eV_per_angstrom": 0.086, "dopants": {"Pb": {"effective_coordination_number": 3.91, "oxygen_bond_angstrom": 2.454, "share_of_its_oxygens_on_Si": 0.62, "share_of_its_oxygens_on_Hf": 0.38}, "Zr": {"effective_coordination_number": 5.5, "oxygen_bond_angstrom": 2.1, "share_of_its_oxygens_on_Si": 0.28, "share_of_its_oxygens_on_Hf": 0.66}}, "Si_O_Si_bridges": 41, "oxygens_on_one_Si": 14, "O_O_bonds": 0}, "structure_from_the_learned_potentials": {"cell_angstrom": [10.5, 10.5, 29.0], "elements": "Si O O O O Si Si O O O Si O Si O O Si Si O Si Si O O O O O O O Si O O Si O O O O O O O Si O Si Si O O Si O Si O O O O Si O O O O Si O O O Si O O Si O O Si O O Si Si Si O Hf Hf O O O O O O O O Hf O Hf O O O O O Hf O Hf O Hf O O O O O Hf Hf O O Hf Hf O O O O O Hf Hf O O O O Hf Hf O O O O Hf Hf O O O O Hf Hf O O Hf Hf O Hf Hf O O O Hf O O Zr Zr O O O Pb O O O Pb Zr O O O Zr O Zr Zr O O O", "tags": "0000010110110111001010101011001011000011011001010110110111100001101001002212221211111122212121211221211122121112221111221221121112222221122122111111111111111111111111", "positions_angstrom": [[2.89, 8.423, 5.722], [7.888, 6.806, 6.071], [8.286, 2.009, 7.049], [9.665, 8.575, 5.574], [4.387, 8.602, 5.147], [10.328, 1.707, 14.028], [6.776, 9.222, 8.604], [4.058, 3.255, 9.807], [10.256, 5.908, 12.974], [8.072, 8.752, 7.74], [0.534, 9.987, 12.358], [10.078, 6.512, 10.429], [1.938, 3.24, 6.789], [7.238, 0.077, 9.392], [1.986, 4.0, 17.835], [8.914, 5.467, 9.893], [1.843, 8.073, 8.263], [3.144, 2.26, 6.31], [5.296, 9.196, 12.519], [1.388, 6.0, 6.264], [6.109, 2.136, 10.512], [4.971, 0.527, 5.557], [2.021, 10.246, 12.865], [1.742, 9.541, 5.365], [9.206, 3.963, 10.575], [8.966, 5.626, 8.259], [7.47, 5.787, 10.497], [8.716, 3.017, 11.813], [0.643, 9.047, 7.722], [0.4, 2.81, 6.485], [0.853, 1.107, 9.794], [2.182, 4.626, 6.026], [1.917, 6.808, 11.822], [9.969, 2.855, 12.901], [7.006, 9.18, 5.312], [5.868, 2.868, 6.001], [1.496, 6.551, 7.796], [10.315, 5.756, 5.967], [3.063, 7.481, 10.842], [6.306, 8.156, 9.688], [8.16, 8.385, 6.146], [7.0, 0.81, 10.8], [9.703, 2.019, 15.511], [10.125, 0.452, 6.094], [8.85, 5.644, 6.635], [2.392, 1.029, 9.167], [0.329, 9.528, 6.184], [2.11, 8.306, 9.814], [4.987, 1.571, 8.061], [8.384, 1.484, 11.34], [2.09, 7.782, 17.555], [9.874, 1.693, 7.066], [0.331, 0.017, 10.828], [1.414, 1.956, 14.33], [2.157, 7.042, 5.287], [4.12, 8.507, 11.551], [5.262, 9.51, 17.196], [1.348, 2.521, 10.642], [6.151, 10.432, 11.848], [5.635, 9.435, 7.477], [4.702, 1.822, 6.468], [6.578, 3.609, 8.363], [3.113, 8.473, 7.339], [0.277, 6.933, 11.831], [10.434, 8.455, 12.335], [1.97, 3.516, 8.374], [2.596, 2.64, 9.55], [10.328, 1.296, 8.551], [8.047, 4.34, 6.171], [5.46, 2.686, 9.157], [7.188, 3.207, 6.893], [5.518, 9.542, 5.864], [3.626, 2.13, 22.025], [0.126, 0.66, 23.418], [3.108, 0.47, 14.455], [7.122, 2.13, 22.03], [5.371, 4.617, 23.795], [5.377, 7.058, 23.846], [5.937, 1.006, 19.764], [5.378, 9.867, 23.791], [2.237, 0.914, 19.83], [9.347, 5.989, 19.778], [8.827, 8.616, 20.223], [4.091, 0.287, 20.05], [5.255, 8.864, 20.182], [0.116, 7.639, 19.554], [0.123, 4.658, 21.838], [0.12, 7.381, 22.033], [0.131, 9.909, 21.834], [4.526, 9.755, 13.784], [1.878, 9.864, 23.789], [7.231, 9.798, 19.719], [3.623, 4.658, 21.84], [3.51, 4.222, 19.41], [0.124, 2.132, 22.032], [8.529, 5.858, 17.873], [2.017, 8.424, 20.244], [3.624, 7.379, 22.036], [8.872, 4.617, 23.794], [6.322, 7.95, 12.655], [7.128, 7.377, 22.027], [5.711, 3.778, 13.48], [8.795, 1.007, 17.148], [0.359, 9.578, 18.646], [1.878, 1.806, 23.842], [3.627, 0.66, 23.416], [6.975, 2.935, 19.298], [8.87, 7.062, 23.853], [9.818, 7.426, 17.723], [9.296, 9.872, 16.25], [8.869, 3.247, 20.116], [3.63, 9.904, 21.835], [7.124, 5.911, 23.422], [8.872, 3.247, 22.32], [6.785, 9.653, 17.781], [5.188, 3.373, 20.223], [4.632, 3.618, 17.753], [4.012, 6.383, 10.196], [7.123, 0.662, 23.421], [8.874, 8.497, 22.318], [1.929, 10.028, 15.708], [1.872, 4.614, 23.794], [8.878, 9.87, 23.786], [5.088, 0.203, 16.116], [1.233, 2.705, 16.441], [1.873, 8.495, 22.318], [7.279, 6.37, 16.368], [1.811, 3.42, 20.272], [1.415, 5.989, 19.277], [5.372, 1.81, 23.848], [5.373, 3.249, 22.32], [5.377, 8.495, 22.319], [1.868, 7.056, 23.848], [7.124, 9.907, 21.837], [0.119, 5.91, 23.424], [0.138, 4.393, 19.557], [0.528, 7.213, 15.469], [1.875, 3.248, 22.318], [3.621, 5.909, 23.425], [4.283, 5.994, 18.892], [8.872, 1.81, 23.847], [7.125, 4.655, 21.839], [0.315, 0.644, 19.738], [1.097, 4.407, 15.366], [5.843, 4.144, 15.445], [5.416, 5.644, 16.947], [5.842, 6.727, 11.065], [4.577, 2.199, 14.144], [0.113, 1.723, 17.97], [7.5, 3.52, 12.74], [8.94, 7.224, 14.462], [8.62, 0.71, 19.224], [3.052, 1.926, 16.284], [5.114, 5.27, 12.505], [1.507, 4.353, 13.146], [1.704, 5.852, 16.727], [3.541, 5.768, 16.131], [4.954, 7.902, 17.172], [7.058, 2.117, 17.364], [0.58, 8.924, 16.578], [10.01, 0.256, 13.4], [3.51, 7.839, 18.933], [5.043, 2.321, 16.26], [9.884, 4.479, 17.614], [6.89, 4.789, 18.457], [3.996, 9.882, 18.268]]}, "structure_after_r2SCAN": {"cell_angstrom": [10.5, 10.5, 29.0], "elements": "Si O O O O Si Si O O O Si O Si O O Si Si O Si Si O O O O O O O Si O O Si O O O O O O O Si O Si Si O O Si O Si O O O O Si O O O O Si O O O Si O O Si O O Si O O Si Si Si O Hf Hf O O O O O O O O Hf O Hf O O O O O Hf O Hf O Hf O O O O O Hf Hf O O Hf Hf O O O O O Hf Hf O O O O Hf Hf O O O O Hf Hf O O O O Hf Hf O O Hf Hf O Hf Hf O O O Hf O O Zr Zr O O O Pb O O O Pb Zr O O O Zr O Zr Zr O O O", "tags": "0000010110110111001010101011001011000011011001010110110111100001101001002212221211111122212121211221211122121112221111221221121112222221122122111111111111111111111111", "positions_angstrom": [[2.89, 8.423, 5.722], [7.888, 6.806, 6.071], [8.286, 2.009, 7.049], [9.665, 8.575, 5.574], [4.387, 8.602, 5.147], [10.53, 1.709, 13.88], [6.776, 9.222, 8.604], [4.073, 3.237, 9.806], [10.374, 5.858, 12.908], [8.072, 8.752, 7.74], [0.667, 9.942, 12.256], [10.189, 6.486, 10.38], [1.938, 3.24, 6.789], [7.226, 0.096, 9.356], [2.194, 3.967, 17.676], [9.001, 5.46, 9.875], [1.843, 8.073, 8.263], [3.144, 2.26, 6.31], [5.41, 9.113, 12.483], [1.388, 6.0, 6.264], [6.111, 2.117, 10.533], [4.971, 0.527, 5.557], [2.174, 10.212, 12.698], [1.742, 9.541, 5.365], [9.306, 3.933, 10.469], [8.966, 5.626, 8.259], [7.586, 5.79, 10.534], [8.834, 3.007, 11.723], [0.643, 9.047, 7.722], [0.4, 2.81, 6.485], [0.893, 1.071, 9.74], [2.182, 4.626, 6.026], [2.035, 6.748, 11.762], [10.098, 2.838, 12.78], [7.006, 9.18, 5.312], [5.868, 2.868, 6.001], [1.496, 6.551, 7.796], [10.315, 5.756, 5.967], [3.154, 7.444, 10.771], [6.345, 8.151, 9.689], [8.16, 8.385, 6.146], [7.045, 0.799, 10.782], [9.95, 2.04, 15.371], [10.125, 0.452, 6.094], [8.85, 5.644, 6.635], [2.416, 1.012, 9.079], [0.329, 9.528, 6.184], [2.166, 8.304, 9.806], [4.987, 1.571, 8.061], [8.438, 1.478, 11.285], [2.278, 7.826, 17.359], [9.874, 1.693, 7.066], [0.388, -0.056, 10.736], [1.622, 1.976, 14.116], [2.157, 7.042, 5.287], [4.233, 8.419, 11.516], [5.516, 9.479, 17.014], [1.4, 2.452, 10.623], [6.258, 10.366, 11.83], [5.635, 9.435, 7.477], [4.702, 1.822, 6.468], [6.578, 3.609, 8.363], [3.113, 8.473, 7.339], [0.396, 6.89, 11.781], [10.578, 8.414, 12.281], [1.97, 3.516, 8.374], [2.621, 2.609, 9.512], [10.328, 1.296, 8.551], [8.047, 4.34, 6.171], [5.476, 2.671, 9.159], [7.188, 3.207, 6.893], [5.518, 9.542, 5.864], [3.889, 2.16, 21.838], [0.388, 0.689, 23.231], [3.256, 0.471, 14.275], [7.384, 2.159, 21.843], [5.634, 4.647, 23.608], [5.64, 7.088, 23.659], [6.156, 1.017, 19.555], [5.64, 9.896, 23.604], [2.482, 0.926, 19.649], [9.622, 5.991, 19.601], [9.075, 8.639, 20.043], [4.33, 0.272, 19.842], [5.506, 8.876, 20.004], [0.358, 7.666, 19.362], [0.386, 4.687, 21.651], [0.383, 7.41, 21.846], [0.394, 9.938, 21.647], [4.632, 9.646, 13.753], [2.141, 9.893, 23.602], [7.472, 9.808, 19.543], [3.886, 4.688, 21.653], [3.779, 4.22, 19.214], [0.387, 2.162, 21.845], [8.749, 5.876, 17.723], [2.277, 8.43, 20.048], [3.887, 7.408, 21.848], [9.135, 4.647, 23.607], [6.425, 7.861, 12.62], [7.391, 7.406, 21.84], [5.815, 3.717, 13.288], [9.04, 1.05, 16.995], [0.573, 9.623, 18.476], [2.141, 1.835, 23.655], [3.89, 0.689, 23.23], [7.232, 2.917, 19.134], [9.133, 7.091, 23.666], [9.986, 7.483, 17.567], [9.475, 9.906, 16.102], [9.147, 3.262, 19.92], [3.893, 9.933, 21.648], [7.387, 5.94, 23.235], [9.135, 3.277, 22.133], [7.026, 9.584, 17.631], [5.455, 3.394, 20.042], [4.86, 3.597, 17.57], [4.086, 6.368, 10.071], [7.386, 0.691, 23.234], [9.136, 8.527, 22.131], [2.047, 10.119, 15.558], [2.134, 4.643, 23.607], [9.141, 9.9, 23.599], [5.398, 0.202, 15.968], [1.486, 2.694, 16.273], [2.136, 8.524, 22.131], [7.502, 6.332, 16.185], [2.074, 3.454, 20.096], [1.66, 6.015, 18.999], [5.635, 1.84, 23.661], [5.636, 3.279, 22.133], [5.64, 8.525, 22.132], [2.131, 7.085, 23.661], [7.387, 9.936, 21.65], [0.382, 5.939, 23.236], [0.402, 4.389, 19.336], [0.682, 7.212, 15.324], [2.138, 3.277, 22.131], [3.884, 5.938, 23.238], [4.559, 5.993, 18.746], [9.135, 1.84, 23.66], [7.388, 4.684, 21.652], [0.557, 0.68, 19.577], [1.371, 4.394, 15.201], [5.988, 4.114, 15.237], [5.617, 5.609, 16.765], [5.901, 6.679, 11.01], [4.747, 2.12, 13.955], [0.343, 1.8, 17.842], [7.644, 3.578, 12.638], [9.014, 7.217, 14.348], [8.833, 0.754, 19.065], [3.288, 1.899, 16.107], [5.123, 5.2, 12.366], [1.704, 4.352, 12.98], [1.847, 5.853, 16.587], [3.724, 5.771, 16.068], [5.19, 7.876, 16.97], [7.304, 2.132, 17.186], [0.74, 8.932, 16.394], [10.189, 0.241, 13.313], [3.725, 7.82, 18.701], [5.276, 2.285, 16.085], [10.16, 4.58, 17.383], [7.138, 4.759, 18.281], [4.238, 9.856, 18.067]]}, "run_times": ["melt and quench of 2 cells with the learned potential PET-MAD, 64 runs (166 atoms): 2,293 to 5,320 s each on 4 vCPUs (AMD EPYC, Intel Xeon).", "r²SCAN relaxation, 128 runs (166 atoms): 128 to 1,080 s each on 16 vCPUs (AMD EPYC, Intel Xeon).", "HSE06 single point, 4 runs (166 atoms): 468 to 737 s each on 16 vCPUs (AMD EPYC, Intel Xeon)."]}